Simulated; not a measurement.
{"material": "amorphous SiO₂/largely crystalline HfO₂ with an oxide layer of 75% Rb and 25% Mg", "family": "dipole layers between amorphous silica and largely crystalline hafnia", "design": {"dopant": "Rb", "codopant": "Mg", "share": 25}, "added_cations_1e14_per_cm2": {"Mg": 1.81, "Rb": 5.44}, "method": "Learned potentials made this structure. NEP89 quenched the two films, and PET-MAD relaxed them, and then, with every mass set to 25 u, melted the middle of the stack at 5000 K, held it at 3200 K for 4.5 ps, cooled it to 1400 K in 9 ps and then to 100 K, and relaxed it. r²SCAN at 500 eV (PAW, Γ point, dipole correction) then relaxed it for up to 12 steps, towards 0.12 eV/Å. Atoms tagged 0 stayed where the potentials put them, and those tagged 2 moved as one body. The undoped stacks' and crystalline oxides' values were calculated beforehand in the DFT code, with the same PAW files. A threshold shift is the vacuum step of a blank, which is the same stack with a layer of HfO₂, less this stack's.", "check_against_measurements": "This method missed its check: for six elements, differences between mean shifts were 0.32 V off, where 0.25 was allowed and predicting no change gives 0.44. That supports a large change's direction, and not its size. The other quantities are unchecked. No measured shift was compared for Rb.", "limits": "There is no silicon channel, gate metal or fixed charge, and the layer was put at the interface by hand. The potentials have no explicit long-range electrostatics. PET-MAD's energies favour large dipoles more than r²SCAN's do, so it probably exaggerates differences between layers. The slab's free faces can set its gap. The melt's height is fixed by an assumed volume for each oxide, which the added thickness mostly repeats.", "note": "This is one small glass. Its step scatters from glass to glass by 0.6 to 1.2 V, depending on the layer, so only the mean of many is a prediction. A state's shares are as the DFT code divides it among the atoms, and another division would give other shares.", "zero_of_the_shifts": "The blank only adds HfO₂ to HfO₂, which should shift nothing, yet its vacuum step lies 0.26 ± 0.05 V from that of the stack with no layer, for an unknown cause. So the zero of these shifts is unsure by about that much, and those from the blank were mostly more negative than the measured ones.", "threshold_shift_of_all_cells_V": {"mean": -1.719, "standard_error": 0.12, "cells": 122, "mean_from_the_stack_with_no_layer": -1.463}, "r2SCAN": {"vacuum_step_hafnia_less_silica_eV": -0.436, "slab_gap_eV": 3.935, "highest_filled_state_shares": {"Si": 0.01, "O": 0.93, "Hf": 0.03, "Mg": 0.01, "Rb": 0.01}, "lowest_empty_state_shares": {"Si": 0.07, "O": 0.52, "Hf": 0.12, "Mg": 0.01, "Rb": 0.28}, "threshold_shift_V": -1.476, "largest_force_left_eV_per_angstrom": 0.117, "dopants": {"Mg": {"effective_coordination_number": 3.92, "oxygen_bond_angstrom": 1.985, "share_of_its_oxygens_on_Si": 0.38, "share_of_its_oxygens_on_Hf": 0.62}, "Rb": {"effective_coordination_number": 5.54, "oxygen_bond_angstrom": 2.889, "share_of_its_oxygens_on_Si": 0.42, "share_of_its_oxygens_on_Hf": 0.58}}, "Si_O_Si_bridges": 47, "oxygens_on_one_Si": 3, "O_O_bonds": 0}, "structure_from_the_learned_potentials": {"cell_angstrom": [10.5, 10.5, 29.0], "elements": "Si Si O O O O Si Si O Si Si Si O O Si O O O O O Si Si Si O Si Si O O Si Si O Si O O O O O Si Si O O O O O O O O O O O Si O Si O O O Si O O O Si O O O O O O O O Si Si O O O O O O O O Hf Hf O Hf Hf O O Hf O O Hf Hf O O O Hf O O O O O O O Hf O O Hf Hf Hf Hf O O Hf Hf O O O Hf Hf O O O O O O Hf O O Hf Hf O O O O Hf O O Hf O O O Hf O Hf O Mg Rb Rb O Rb O O Rb O Mg Rb Rb O", "tags": "0101000101110111110101010110000011101111000110111011010110100001100110101222221122222221122112121212111111122221122122211121221212122111112211111111111111111", "positions_angstrom": [[0.085, 1.847, 6.241], [1.046, 8.141, 9.248], [5.733, 1.923, 8.904], [3.445, 1.592, 11.795], [9.48, 2.924, 5.61], [9.494, 8.159, 6.181], [8.336, 3.964, 6.237], [1.175, 8.933, 12.188], [6.788, 7.422, 5.951], [2.898, 3.051, 11.302], [6.835, 2.142, 10.125], [3.664, 0.092, 12.343], [6.843, 3.628, 5.662], [3.522, 6.76, 11.573], [4.574, 7.867, 11.112], [1.236, 2.844, 11.314], [6.02, 7.58, 11.761], [10.111, 9.337, 12.63], [8.656, 5.58, 6.132], [8.196, 7.5, 13.132], [0.212, 9.227, 6.532], [0.213, 4.118, 11.097], [4.4, 2.756, 8.508], [9.291, 4.026, 11.981], [8.275, 7.118, 6.613], [8.803, 7.2, 9.674], [1.296, 9.034, 10.579], [4.267, 8.167, 5.17], [3.259, 9.254, 5.92], [3.869, 7.798, 8.288], [1.657, 8.867, 5.809], [5.261, 3.991, 5.923], [7.187, 1.332, 14.305], [8.245, 5.938, 10.481], [1.434, 7.5, 12.764], [4.216, 2.88, 5.298], [4.077, 9.405, 11.341], [6.528, 0.654, 13.01], [6.667, 6.81, 13.028], [3.555, 3.243, 9.809], [1.594, 2.156, 5.692], [10.28, 0.24, 6.045], [2.362, 7.375, 8.716], [4.856, 7.846, 9.534], [2.158, 10.109, 12.886], [8.092, 7.309, 8.233], [8.351, 1.741, 9.586], [3.176, 4.306, 12.251], [6.96, 3.706, 10.552], [3.715, 9.208, 7.49], [7.88, 4.7, 11.425], [8.575, 8.504, 10.63], [5.203, 6.975, 5.849], [7.026, 5.234, 12.697], [8.313, 3.641, 7.817], [7.543, 9.924, 12.653], [8.598, 8.802, 12.222], [0.012, 2.103, 7.842], [10.398, 7.025, 9.472], [4.516, 6.73, 7.288], [3.172, 1.799, 5.969], [5.078, 5.465, 5.223], [3.427, 1.845, 7.58], [1.022, 5.406, 11.608], [10.111, 3.864, 9.616], [3.462, 0.288, 5.412], [4.916, 3.97, 7.535], [4.966, 0.207, 13.342], [6.489, 1.413, 11.538], [9.313, 2.744, 8.711], [2.41, 5.938, 12.506], [0.502, 9.185, 8.15], [9.17, 9.663, 16.295], [4.272, 4.228, 22.018], [1.795, 2.472, 23.775], [4.604, 5.977, 23.829], [9.854, 2.47, 23.83], [1.795, 5.975, 23.776], [2.896, 7.555, 18.263], [9.456, 5.935, 18.597], [3.161, 9.474, 22.302], [7.044, 9.476, 23.774], [5.749, 7.723, 23.404], [0.497, 4.22, 23.405], [4.271, 0.725, 22.018], [1.744, 7.725, 21.817], [0.496, 7.721, 23.404], [3.755, 9.018, 16.165], [5.475, 8.443, 18.652], [0.5, 0.72, 23.405], [8.412, 9.473, 22.302], [0.194, 4.413, 17.996], [5.692, 5.934, 19.682], [9.524, 0.722, 22.017], [4.173, 2.342, 18.738], [6.994, 7.721, 21.817], [2.886, 4.063, 18.239], [1.795, 9.473, 23.775], [2.72, 0.828, 18.096], [7.046, 5.976, 23.777], [7.86, 1.176, 17.869], [0.332, 9.366, 19.874], [6.789, 4.152, 19.652], [5.378, 3.898, 18.15], [5.639, 2.444, 20.144], [1.536, 7.69, 19.709], [1.489, 4.229, 19.704], [3.16, 5.977, 22.303], [5.746, 0.723, 23.405], [4.603, 9.474, 23.829], [7.042, 2.473, 23.774], [3.852, 9.428, 18.074], [9.442, 9.315, 18.229], [9.854, 5.971, 23.827], [1.744, 4.224, 21.819], [2.866, 5.9, 20.196], [8.411, 2.471, 22.303], [8.411, 5.972, 22.302], [4.601, 2.477, 23.83], [10.446, 0.632, 18.205], [0.399, 2.518, 19.737], [0.124, 7.617, 18.017], [9.522, 4.219, 22.018], [8.183, 2.488, 20.099], [3.161, 2.476, 22.302], [6.994, 0.723, 21.818], [7.941, 9.536, 19.935], [5.746, 4.225, 23.406], [9.507, 2.57, 18.111], [6.991, 4.225, 21.819], [8.173, 5.918, 20.2], [1.744, 0.726, 21.817], [9.522, 7.722, 22.015], [6.864, 7.616, 19.694], [8.113, 7.525, 18.127], [2.872, 9.492, 20.079], [6.911, 0.886, 19.612], [2.873, 2.432, 20.237], [4.272, 7.726, 22.016], [9.854, 9.471, 23.829], [1.389, 0.667, 19.678], [0.346, 5.974, 20.036], [4.105, 5.755, 18.387], [8.152, 4.31, 18.133], [3.937, 7.133, 15.143], [1.402, 0.149, 15.74], [6.442, 4.318, 15.58], [9.696, 2.348, 16.149], [1.914, 3.93, 15.704], [5.241, 0.578, 18.443], [5.768, 6.944, 14.304], [9.871, 1.589, 13.131], [4.445, 5.985, 16.552], [8.35, 0.949, 15.935], [10.398, 7.244, 15.045], [6.55, 8.831, 15.981], [2.673, 5.956, 14.114]]}, "structure_after_r2SCAN": {"cell_angstrom": [10.5, 10.5, 29.0], "elements": "Si Si O O O O Si Si O Si Si Si O O Si O O O O O Si Si Si O Si Si O O Si Si O Si O O O O O Si Si O O O O O O O O O O O Si O Si O O O Si O O O Si O O O O O O O O Si Si O O O O O O O O Hf Hf O Hf Hf O O Hf O O Hf Hf O O O Hf O O O O O O O Hf O O Hf Hf Hf Hf O O Hf Hf O O O Hf Hf O O O O O O Hf O O Hf Hf O O O O Hf O O Hf O O O Hf O Hf O Mg Rb Rb O Rb O O Rb O Mg Rb Rb O", "tags": "0101000101110111110101010110000011101111000110111011010110100001100110101222221122222221122112121212111111122221122122211121221212122111112211111111111111111", "positions_angstrom": [[0.085, 1.847, 6.241], [1.036, 8.125, 9.238], [5.733, 1.923, 8.904], [3.451, 1.499, 11.705], [9.48, 2.924, 5.61], [9.494, 8.159, 6.181], [8.336, 3.964, 6.237], [1.151, 8.884, 12.18], [6.788, 7.422, 5.951], [2.894, 2.969, 11.266], [6.844, 2.094, 10.117], [3.645, 0.021, 12.324], [6.843, 3.628, 5.662], [3.503, 6.636, 11.536], [4.562, 7.752, 11.123], [1.234, 2.762, 11.283], [5.993, 7.412, 11.775], [10.08, 9.247, 12.635], [8.656, 5.58, 6.132], [8.172, 7.391, 13.127], [0.212, 9.227, 6.532], [0.221, 4.038, 11.085], [4.4, 2.756, 8.508], [9.306, 3.926, 11.966], [8.275, 7.118, 6.613], [8.815, 7.136, 9.663], [1.267, 9.014, 10.571], [4.267, 8.167, 5.17], [3.259, 9.254, 5.92], [3.869, 7.798, 8.288], [1.657, 8.867, 5.809], [5.261, 3.991, 5.923], [7.233, 1.132, 14.275], [8.277, 5.857, 10.456], [1.47, 7.454, 12.724], [4.216, 2.88, 5.298], [4.075, 9.28, 11.405], [6.521, 0.544, 12.971], [6.659, 6.661, 13.047], [3.541, 3.234, 9.787], [1.594, 2.156, 5.692], [10.28, 0.24, 6.045], [2.362, 7.375, 8.716], [4.846, 7.817, 9.543], [2.123, 10.082, 12.854], [8.092, 7.309, 8.233], [8.359, 1.715, 9.562], [3.173, 4.206, 12.226], [6.965, 3.653, 10.541], [3.715, 9.208, 7.49], [7.909, 4.625, 11.407], [8.577, 8.419, 10.63], [5.203, 6.975, 5.849], [7.077, 5.108, 12.703], [8.313, 3.641, 7.817], [7.462, 9.775, 12.58], [8.575, 8.693, 12.224], [0.012, 2.103, 7.842], [10.408, 6.985, 9.436], [4.516, 6.73, 7.288], [3.172, 1.799, 5.969], [5.078, 5.465, 5.223], [3.427, 1.845, 7.58], [1.008, 5.336, 11.585], [10.115, 3.852, 9.604], [3.462, 0.288, 5.412], [4.916, 3.97, 7.535], [4.939, 0.188, 13.328], [6.508, 1.342, 11.518], [9.313, 2.744, 8.711], [2.385, 5.831, 12.473], [0.502, 9.185, 8.15], [9.142, 9.031, 16.173], [4.211, 3.498, 21.861], [1.735, 1.742, 23.618], [4.544, 5.247, 23.672], [9.794, 1.74, 23.673], [1.735, 5.245, 23.619], [2.885, 6.845, 18.123], [9.427, 5.232, 18.454], [3.101, 8.744, 22.145], [6.984, 8.746, 23.617], [5.689, 6.993, 23.247], [0.437, 3.49, 23.248], [4.211, -0.005, 21.861], [1.684, 6.995, 21.66], [0.436, 6.991, 23.247], [3.686, 8.452, 16.079], [5.453, 7.791, 18.533], [0.44, -0.01, 23.248], [8.352, 8.743, 22.145], [0.176, 3.72, 17.866], [5.664, 5.236, 19.464], [9.464, -0.008, 21.86], [4.134, 1.638, 18.584], [6.934, 6.991, 21.66], [2.848, 3.336, 18.062], [1.735, 8.743, 23.618], [2.659, 0.119, 17.99], [6.985, 5.246, 23.62], [7.785, 0.567, 17.693], [0.298, 8.63, 19.711], [6.752, 3.447, 19.486], [5.349, 3.189, 17.979], [5.6, 1.738, 19.978], [1.499, 6.963, 19.552], [1.462, 3.52, 19.553], [3.1, 5.247, 22.146], [5.686, -0.007, 23.248], [4.543, 8.744, 23.672], [6.982, 1.743, 23.617], [3.8, 8.755, 17.998], [9.407, 8.588, 18.092], [9.794, 5.241, 23.67], [1.684, 3.494, 21.662], [2.836, 5.162, 20.021], [8.35, 1.741, 22.146], [8.351, 5.242, 22.145], [4.541, 1.747, 23.673], [10.35, -0.062, 18.126], [0.356, 1.825, 19.62], [0.102, 6.894, 17.849], [9.461, 3.489, 21.861], [8.145, 1.778, 19.946], [3.101, 1.746, 22.145], [6.934, -0.007, 21.661], [7.916, 8.837, 19.754], [5.686, 3.495, 23.249], [9.494, 1.898, 18.006], [6.931, 3.495, 21.662], [8.124, 5.2, 20.041], [1.684, -0.004, 21.66], [9.462, 6.992, 21.858], [6.829, 6.911, 19.53], [8.074, 6.816, 17.959], [2.821, 8.771, 19.946], [6.878, 0.19, 19.44], [2.829, 1.725, 20.081], [4.212, 6.996, 21.859], [9.794, 8.741, 23.672], [1.327, -0.035, 19.551], [0.302, 5.265, 19.901], [4.061, 5.025, 18.204], [8.127, 3.614, 17.979], [3.913, 6.675, 15.15], [1.337, -0.448, 15.668], [6.512, 3.814, 15.464], [9.78, 1.704, 16.044], [1.989, 3.526, 15.498], [5.204, -0.119, 18.276], [5.756, 6.712, 14.322], [9.914, 1.517, 13.191], [4.33, 5.246, 16.346], [8.393, 0.375, 15.815], [10.362, 6.737, 14.899], [6.434, 8.637, 15.959], [2.524, 5.767, 14.08]]}, "run_times": ["melt and quench of 2 cells with the learned potential PET-MAD, 64 runs (157 atoms): 2,213 to 6,063 s each on 4 vCPUs (AMD EPYC, Intel Xeon).", "r²SCAN relaxation, 122 runs (157 atoms): 121 to 1,077 s each on 16 vCPUs (AMD EPYC, Intel Xeon).", "HSE06 single point, 4 runs (157 atoms): 434 to 821 s each on 16 vCPUs (AMD EPYC, Intel Xeon)."]}